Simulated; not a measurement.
{"formula": "CuNbO3", "space_group": "P2_1/c", "property": "point defect", "of": {"defect": "Cu vacancy"}, "method": {"name": "HSE06 supercell at one k-point, with the atoms held where r²SCAN left them after a search in PBEsol, and corrected for its size", "program": "VASP 6.6.1, with our DFT code for the band gap and the permittivities, and pydefect 0.10.1 for the correction"}, "notes": ["Charges from +1 to −1 were calculated, in a supercell of 80 atoms whose images lie 10.2 Å apart. There, at one mean-value k-point, away from Γ, VASP relaxed eleven defect structures with PBEsol, and then, with r²SCAN, the best at each charge that the defect held. A relaxation stops, often at its first step in the second functional, once it is predicted to gain under 4 meV more in the first or 8 meV in the second, and that gain is counted. One that runs out of steps may have up to 50 meV left. The size correction (after Kumagai and Oba) uses a static permittivity of 35 to 54 by axis. Of two sites it is on the one that is lowest at a charge of −1, by 0.00 eV in PBEsol. Its other charges were started only there, and on another site its levels may differ.", "The remaining notes are on the crystal's structure and ground state.", "A real form can lie above another if it is made at high pressure or temperature. DFT can also misrank two forms, as r²SCAN puts rutile above anatase, and hcp Co above bcc.", "r²SCAN binds monovalent Cu in oxides too weakly against divalent Cu and the metal, by about 0.1 eV for each Cu atom in our test against measurement. So it makes Cu₂O unstable against CuO and Cu, though the real one is stable.", "r²SCAN puts Cu's and Ag's filled d levels too high, so such a compound's gap is typically 0.8 to 1.5 eV too narrow, and can close."], "caution": "Some of these results are doubtful; see the notes after them.", "structure": {"cell": {"a": 5.65, "b": 5.115, "c": 7.685, "beta": 95.35}, "sites": [["Cu", "4e", 0.2403, 0.2303, 0.0025], ["Nb", "4e", 0.2584, 0.732, 0.2815], ["O", "4e", 0.0527, 0.0646, 0.8079], ["O", "4e", 0.247, 0.6215, 0.0056], ["O", "4e", 0.437, 0.0549, 0.1917]], "relaxed_in": "r²SCAN", "starting_structure": "a measured one from the Crystallography Open Database"}, "values": {"host_band_gap_eV": 1.82, "stable_charges": null, "transition_levels": [{"charges": "0/-1", "above_valence_band_eV": null, "below_conduction_band_eV": null}]}, "ground_state": {"method": "r²SCAN", "program": "our DFT code", "energy_above_hull_meV_per_atom": 73, "magnetic_order": "none"}, "notes_on_the_results": {"notes": ["VASP then ran HSE06 on two of the defect's structures and on the perfect cell, with the atoms held. Those are the states that were stable in r²SCAN or might become so, and the hybrid hasn't tested any other charge. The valence-band top is the perfect cell's highest level, moved by r²SCAN's step from its k-point to the true top, and the gap of 1.8 eV is HSE06's by our DFT code.", "The study in r²SCAN has these doubts. A hole traps itself beside it by 0.18 eV, and in the perfect crystal by 0.27 eV, so the defect hardly binds it, and the energy and levels at a charge of 0 aren't counted. The hybrid ran only on its structures, so a level beside a charge of 0 isn't settled here either.", "As the Fermi level rises through the gap, the defect's charge seems to go from 0 to −1. (0/−1) is shallow: no deeper state of its hole was found, and a hydrogen-like model with a calculated band mass of 3 free-electron masses binds it by roughly 0.02 eV. No positive state was found to be stable in the gap (but no starting structure put a second hole into the first one's distortion).", "Counting from the valence-band top, the study from r²SCAN's energies, in the same gap, has (0/−1) at 0.18 eV. That study's energy at a charge of 0 isn't plain r²SCAN's, whose self-interaction tends to spread a carrier. The trapped hole's energy is taken from its orbital, as calculated in the same structure without that carrier. Not all of that study's levels are settled.", "At a charge of −1, its 3 nearest O (at first 1.94 to 2.00 Å away) move about 0.05 Å outwards.", "In HSE06 some of the charge is in a band at a charge of 0, so that state is left out.", "These further numbers aren't settled. A state at a charge of 0 isn't counted, since some of the charge is in a band. If it is counted, then by HSE06's own states, at 0 and −1, (0/−1) lies 0.40 eV above the valence-band top. The energy of so spread a hole depends on the cell. At its one k-point, the perfect crystal's highest filled level lies 0.03 eV below the valence-band top, and the hole gains up to 0.15 eV by exchange with itself.", "The remaining notes are on the crystal's structure and ground state.", "The crystal's relaxation began in space group Pc with 20 atoms in the primitive cell, and ended within 0.03 Å of the higher symmetry of space group P2_1/c.", "Another structure of this formula, a measured one (COD 1530352) in space group C2/m, lies 41 meV per atom below the crystal."], "on_the_method": {"known_error": "This sort of defect wasn't checked systematically, but donors' levels deeper than 0.1 eV were 0.3 eV from measured ones on average, and anion vacancies' 0.5 eV."}}, "run_times": {"this_property": ["Our DFT code, r²SCAN single point (20 atoms, 48 k-points): 16 s on 4 vCPUs (Intel Xeon).", "Our DFT code, r²SCAN single point (20 atoms, 168 k-points): 8 s on 16 vCPUs (AMD EPYC).", "Our DFT code, HSE06 single point with band energies (20 atoms, 72 k-points, bands at 4 k-points): 2.9 min on 16 vCPUs (Intel Xeon).", "Our DFT code, r²SCAN single point with band energies (20 atoms, 80 k-points, bands at 4 k-points): 19 s on 4 vCPUs (Intel Xeon).", "Our DFT code, r²SCAN DFPT Γ-point phonons, permittivity and Born charges with their ground state (20 atoms, 96 k-points, further k-points of its own for the field's response): 1.9 min on 16 vCPUs (AMD EPYC).", "pydefect, finite-size charge corrections, 14 runs: 2 to 4 s each on 4 vCPUs (AMD EPYC), summing to 35 s.", "Its runs, timed or not, include those on the perfect crystal, and the semilocal search for the defect's structures."]}}